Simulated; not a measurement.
{"formula": "CsNO3", "space_group": "P3_1", "property": "relaxed structure and ground state", "method": {"name": "SCAN", "program": "VASP 6.6.1", "in_general": "The crystal is relaxed with density functional theory in VASP, a plane-wave PAW code, using SCAN, a meta-GGA functional, with spin. DFT starts from a learned potential's guess (PET-MAD or PET-OMat) where that lies near the starting structure, and from the starting structure too where the guess goes far. A few collinear magnetic orders are tried wherever a moment survives, and the relaxation keeps the starting symmetry unless such an order lowers it. All this is at 0 K, for perfectly ordered crystals, without zero-point energy, spin–orbit coupling, a Hubbard U or long-range dispersion forces. VASP gives the energies, forces and stresses, and our own optimiser moves the atoms and the cell, with the stress corrected for the finite cutoff."}, "values": {"volume_Å3_per_atom": 17.27, "density_g_per_cm3": 3.75, "formation_energy_eV_per_atom": -1.084, "band_gap_eV": 3.96, "least_direct_gap_eV": 3.98, "magnetic_order": "none"}, "structure": {"cell": {"a": 10.818, "c": 7.669}, "sites": [["Cs", "3a", 0.0985, 0.221, 0], ["Cs", "3a", 0.1097, 0.5547, 0.3496], ["Cs", "3a", 0.4452, 0.2298, 0.372], ["N", "3a", 0.0967, 0.8987, 0.1348], ["N", "3a", 0.1363, 0.5986, 0.8248], ["N", "3a", 0.4678, 0.2268, 0.9042], ["O", "3a", 0.0115, 0.2337, 0.4292], ["O", "3a", 0.069, 0.8171, 0.2617], ["O", "3a", 0.0758, 0.4681, 0.7981], ["O", "3a", 0.1032, 0.649, 0.9518], ["O", "3a", 0.1094, 0.1053, 0.3771], ["O", "3a", 0.233, 0.6831, 0.7225], ["O", "3a", 0.4217, 0.3084, 0.9435], ["O", "3a", 0.424, 0.1492, 0.7725], ["O", "3a", 0.5607, 0.2229, -0.0005]], "relaxed_in": "SCAN", "starting_structure": "a calculated one from the Materials Project", "before_relaxation": {"space_group": "P3_1", "cell": {"a": 10.846, "c": 7.681}, "sites": [["Cs", "3a", 0.099, 0.2217, 0], ["Cs", "3a", 0.1089, 0.5537, 0.3512], ["Cs", "3a", 0.4451, 0.2305, 0.3765], ["N", "3a", 0.0977, 0.8997, 0.1348], ["N", "3a", 0.136, 0.5983, 0.8257], ["N", "3a", 0.4677, 0.2278, 0.9083], ["O", "3a", 0.0091, 0.2324, 0.4275], ["O", "3a", 0.0718, 0.8179, 0.2624], ["O", "3a", 0.0745, 0.4668, 0.8003], ["O", "3a", 0.103, 0.6503, 0.9523], ["O", "3a", 0.1097, 0.1049, 0.3781], ["O", "3a", 0.2337, 0.6821, 0.7225], ["O", "3a", 0.4222, 0.3107, 0.9466], ["O", "3a", 0.4229, 0.1486, 0.7768], ["O", "3a", 0.561, 0.224, 0.0044]]}}, "notes_on_the_results": {"notes": ["Relaxed CsNO₃: space group P3_1, 45 atoms in the primitive cell, 17.27 Å³ per atom, 3.75 g/cm³", "Neighbours: Cs1 and Cs3 have 12 O at 3.12 to 3.55 Å [more O from 4.14 Å]. Cs2 has 11 O at 3.14 to 3.54 Å [1 more O at 3.73 Å]. N1, N2 and N3 have 3 O at 1.24 to 1.26 Å. O1, O2, O4, O5, O6, O7, O8 and O9 have 1 N at 1.25 to 1.26 Å and 4 Cs at 3.12 to 3.55 Å. O3 has 1 N at 1.24 Å and 3 Cs (1 at 3.14, 1 at 3.20 and 1 at 3.54 Å). The shortest Cs–N distance is 3.57 Å.", "Formation energy: −1.084 eV per atom, from bcc Cs (space group Im-3m), N₂ molecules and O₂ molecules.", "Magnetism: no moments survive from a start with parallel spins.", "Band gap (SCAN): 3.96 eV, indirect, from M to L. The least direct gap is 3.98 eV, at L."]}, "run_times": {"this_calculation": ["The learned potential PET-MAD, first guess at the structure, which DFT may not use (45 atoms): 22 s on 4 vCPUs (Intel Xeon).", "VASP, SCAN single point, 2 runs (45 atoms): 9.1 min (9 k-points, spin-polarised, light settings) and 13 min (36 k-points) on 16 vCPUs (AMD EPYC).", "The learned potential PET-OMat, finite-difference Hessian to precondition DFT's relaxation (45 atoms): 25 s on 4 vCPUs (AMD EPYC).", "VASP, SCAN relaxation (45 atoms, 9 k-points, 5 steps): 27 min on 16 vCPUs (AMD EPYC).", "VASP, SCAN single point with band energies (45 atoms, 12 k-points, bands at 46 k-points): 37 min on 16 vCPUs (AMD EPYC).", "Together these used 23 vCPU-hours."]}}